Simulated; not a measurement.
{"formula": "Ca2MgIr4Ge3", "space_group": "P-4m2", "property": "surface energy and work function", "of": {"face": "(1 0 0)", "terminations": ["CaMgIr2Ge, with CaIr2Ge2 at 2.07 Å beneath it as cut", "CaIr2Ge2, with CaMgIr2Ge at 2.07 Å beneath it as cut"]}, "method": {"name": "r²SCAN on a slab", "program": "dft", "known_error": "In our r²SCAN tests, work functions were 0.2 eV too low on average and up to 0.7 (37 faces of 16 crystals), and five elements' mean surface energies within 21% of measurement; compounds' are untested."}, "notes": ["The surface stress is rough: in our test on one face of a metal, it went from 0.8 to 1.9 N/m with the mesh and the thickness.", "The cut breaks 13.7 Ca–Ir (3.17 to 3.31 Å), 11.4 Ca–Ge (3.19 to 3.40 Å), 6.9 Ir–Ge (2.46 to 2.56 Å), 4.6 Ir–Ir (2.93 Å), 4.6 Mg–Ge (2.93 Å), 2.3 Ca–Mg (3.40 Å) and 2.3 Mg–Ir (2.56 Å) bonds per nm², for the two new faces together.", "The slab's two sides differ, so its energy and stress are their means, and any pair of numbers is in the order of the terminations.", "The slab is bare and stoichiometric. A learned potential (PET-OMat) chose its cut and starting positions, from which r²SCAN relaxed it, with its middle held. A reconstruction may have been missed, and no other thickness was tried.", "The values leave out spin–orbit coupling."], "values": {"mean_surface_energy_J_per_m2": 1.43, "work_function_eV": [3.78, 4.07], "mean_tensile_surface_stress_averaged_over_directions_N_per_m": 1.5, "outer_atoms_move_out_from_slab_middle_A": [{"Ca": -0.1, "Mg": 0.25, "Ir": -0.25, "Ge": 0.16}, {"Ca": -0.14, "Ir": {"least": -0.19, "greatest": 0.12}, "Ge": {"least": -0.09, "greatest": 0.16}}]}, "structure": {"cell": {"a": 4.146, "c": 10.544}, "sites": [["Ca", "2g", 0, 0.5, 0.2555], ["Mg", "1a", 0, 0, 0], ["Ir", "1c", 0.5, 0.5, 0.5], ["Ir", "1d", 0, 0, 0.5], ["Ir", "2g", 0, 0.5, 0.8576], ["Ge", "1b", 0.5, 0.5, 0], ["Ge", "2g", 0, 0.5, 0.6261]], "relaxed_in": "r²SCAN", "starting_structure": "a calculated one from the Alexandria database", "slab": {"atoms": 30, "thickness_A": 12.4, "surface_cell": {"a": 4.15, "b": 10.54, "gamma": 90.0}}}, "ground_state": {"method": "r²SCAN", "program": "dft", "energy_above_hull_meV_per_atom": 0, "magnetic_order": "none"}, "run_times": {"this_property": ["The learned potential PET-OMat, first guess at the structure, which DFT may not use (10 atoms): 9 s on 4 vCPUs (AMD EPYC).", "The learned potential PET-OMat, screening and relaxations of candidate slabs, 4 runs (at most 112 atoms): from 31 s (1 face) to 4.1 min (13 faces) on 16 vCPUs (AMD EPYC), summing to 7.1 min.", "r²SCAN relaxation in a fixed cell, 4 runs (cell with vacuum): from 18 s (10 atoms, 81 k-points, 4 steps) to 3.1 min (30 atoms, 36 k-points, 5 steps) on 16 vCPUs (Intel Xeon), summing to 7.9 min.", "r²SCAN single point (10 atoms, 196 k-points, cell with vacuum): 90 s on 4 vCPUs (Intel Xeon).", "r²SCAN single point, 6 runs: from 21 s (10 atoms, 1,372 k-points) to 2.7 min (30 atoms, 84 k-points, cell with vacuum) on 16 vCPUs (Intel Xeon), summing to 8.6 min.", "Together these used 6.4 vCPU-hours.", "These runs were for 4 cuts of its faces together."]}}